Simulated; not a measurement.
{"formula": "BaPtAgSb2", "space_group": "P4/nmm", "property": "Mössbauer parameters", "of": {"nucleus": "121Sb"}, "method": {"name": "r²SCAN+rVV10", "program": "dft", "known_error": "In our tests its isomer shifts missed 16 measured ones by 0.5 mm/s on average, and its quadrupole couplings missed 83 measured ones of various elements, three of them Sb's, by 10% in the median."}, "notes": ["The parameters are for atoms at rest. Velocities are for the γ ray of 37.13 keV. The coupling is eQVzz, for the ground level's tabulated quadrupole moment Q of −543 mb (Stone, IAEA, INDC(NDS)-0833, 2021). A site's number counts its element's sites in the structure's order.", "The isomer shift is against InSb, from the density at the nucleus by a straight line that is fitted to the measured shifts of 16 sites. In our tests that line put InSb itself at +0.47 mm/s, and not at zero. How well it ranks similar crystals hasn't been tested.", "Spin–orbit coupling is left out, which can move the gradients at and beside Pt and Sb. In our tests it moved some heavy elements' by next to nothing, and Bi's in Bi₂Se₃ by over half."], "values": {"sites": {"Sb1": {"isomer_shift_mm_per_s": -0.31, "quadrupole_coupling_mm_per_s": 7.36, "Vzz_1e21_V_per_m2": -16.8, "asymmetry": 0.0, "Vzz_axis": "along c"}, "Sb2": {"isomer_shift_mm_per_s": 0.83, "quadrupole_coupling_mm_per_s": -2.25, "Vzz_1e21_V_per_m2": 5.13, "asymmetry": 0.0, "Vzz_axis": "along c (towards a neighbouring Pt)"}}, "mean_isomer_shift_mm_per_s": 0.26}, "structure": {"origin_choice": 2, "cell": {"a": 4.799, "c": 10.951}, "sites": [["Ba", "2c", 0.25, 0.25, 0.2528], ["Pt", "2c", 0.25, 0.25, 0.6127], ["Ag", "2a", 0.75, 0.25, 0], ["Sb", "2b", 0.75, 0.25, 0.5], ["Sb", "2c", 0.25, 0.25, 0.8568]], "relaxed_in": "r²SCAN+rVV10", "starting_structure": "a calculated one from the Open Quantum Materials Database"}, "ground_state": {"method": "r²SCAN+rVV10", "program": "dft", "energy_above_hull_meV_per_atom": 0, "magnetic_order": "none"}, "notes_on_the_results": {"notes": ["By Löwdin's projections, Sb1's valence shell holds 1.63 s and 3.30 p electrons, of which the p orbital along the axis of Vzz holds 1.22 electrons, and the two across it 1.04 each on average; Sb2's valence shell holds 1.61 s and 3.85 p electrons, of which the p orbital along the axis of Vzz holds 1.25 electrons, and the two across it 1.30 each on average. These counts move charge from anions to cations, so they compare only between sites with like neighbours, and to about 0.03 electron. In our tests an imbalance of under 0.2 electron followed the gradient poorly. In a few test crystals an s electron was worth about −19 mm/s of shift, and a p electron +1.", "The remaining notes are on the crystal's structure and ground state.", "The crystal's relaxation began in space group P2_1/m with 10 atoms in the primitive cell, and ended within 0.03 Å of the higher symmetry of space group P4/nmm."]}, "run_times": {"this_property": ["r²SCAN+rVV10 single point with electric field gradients, 2 runs (10 atoms): 24 s (726 k-points) and 56 s (1,568 k-points) on 16 vCPUs (AMD EPYC).", "r²SCAN+rVV10 single point (10 atoms, 360 k-points): 21 s on 16 vCPUs (AMD EPYC).", "Together these used 27 vCPU-minutes."]}}